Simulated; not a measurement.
{"material": "amorphous Hf₀.₉Al₀.₁O₁.₉₅ on monolayer WS₂", "family": "amorphous insulators on monolayer channels", "design": {"channel": "WS2", "host": "Hf", "guest": "Al", "share": 0.1, "nitrogen": 0}, "what": "one cell of amorphous Hf₀.₉Al₀.₁O₁.₉₅", "formula": "Al4Hf31O68", "method": "Quenched from the melt with the learned potential PET-MAD, which also gave the vibrations, and relaxed with its cell in r²SCAN (our DFT code). The gap with vibrations is from one snapshot, so its difference from the gap at rest is noisy. A gap is at Γ. It passes over one filled level for every 20 anions, and up to as many empty ones that are spread over fewer than ten atoms. The optical permittivity is from r²SCAN in VASP.", "check_against_measurements": {"summary": "This method failed its check, against 20 barriers for holes by photoemission on MoS₂ and WS₂ of one or more layers. A change of insulator was 1.31 eV off (root mean square), where 0.5 was allowed and predicting no change gives 1.28. The values were 1.0 eV off, and the worst, one each of TiO₂ and ZnO, 2.5 eV. Three changes of channel on silica were 0.95 eV off, against 0.57. Six conduction edges by internal photoemission were from 0.4 eV too low to 1.4 eV too high. These figures are from before hydrogen was tethered to the anions in the melt. The channel's gap, which the barrier for electrons subtracts, is unchecked, as are the density, the permittivity and the bonds.", "properties": {}}, "caveats": ["By our own rule, a cell is partly crystallised if its cations' strongest Bragg peak is over half a perfect crystal's. Glassy ones have 0.15 to 0.4 of it, and some lie between.", "The hybrid's gaps of these glasses can miss those of real films by about 2 eV either way. Silica's is 9.9 eV against a measured 8.9 (Afanas'ev and Stesmans, 2000)."], "quench_ps": 13.8, "partly_crystallised": false, "density_g_cm3": 8.505, "optical_permittivity_zz": 4.026, "gap_ev": {"r2scan": 4.668, "hse06": 5.762, "dielectric_dependent_pbe0": 6.504, "dielectric_dependent_pbe0_with_vibrations": 6.088}, "cations": {"Al": {"anions_around": 4.25, "median_bond_angstrom": 1.796}, "Hf": {"anions_around": 6.258, "median_bond_angstrom": 2.098}}, "largest_force_left_ev_angstrom": 0.048, "structure_from_learned_potential": {"lattice_angstrom": [[10.955, 0.0, 0.0], [0.0, 10.955, 0.0], [0.0, 0.0, 10.955]], "sites_fractional": [["O", 0.6452, 0.8655, 0.6886], ["Hf", 0.6028, 0.2393, 0.4475], ["Hf", 0.3817, 0.6023, 0.6087], ["O", 0.573, 0.0871, 0.7967], ["Hf", 0.8949, 0.0818, 0.4722], ["O", 0.0368, 0.7411, 0.5554], ["O", 0.133, 0.0481, 0.2629], ["Hf", 0.072, 0.9076, 0.6117], ["O", 0.1074, 0.6946, 0.9582], ["O", 0.9623, 0.1498, 0.1228], ["Hf", 0.1351, 0.214, 0.1552], ["O", 0.3233, 0.5027, 0.4571], ["O", 0.5761, 0.8834, 0.9268], ["O", 0.9752, 0.4093, 0.7322], ["Hf", 0.5605, 0.5384, 0.8878], ["Hf", 0.1199, 0.5528, 0.0839], ["O", 0.668, 0.6539, 0.8099], ["O", 0.9162, 0.2562, 0.5509], ["Hf", 0.2185, 0.1013, 0.4262], ["O", 0.765, 0.3495, 0.2196], ["O", 0.6333, 0.1185, 0.2879], ["Hf", 0.7262, 0.0298, 0.6935], ["O", 0.3266, 0.0381, 0.7995], ["O", 0.7456, 0.9988, 0.0873], ["O", 0.4622, 0.0071, 0.6116], ["O", 0.3831, 0.7669, 0.7131], ["O", 0.9857, 0.9144, 0.4128], ["O", 0.3125, 0.8619, 0.9446], ["O", 0.2522, 0.5255, 0.9554], ["O", 0.56, 0.6028, 0.5663], ["Hf", 0.4567, 0.8195, 0.0675], ["Hf", 0.4724, 0.9144, 0.7773], ["Hf", 0.4592, 0.149, 0.2029], ["O", 0.7796, 0.7292, 0.4875], ["O", 0.0688, 0.0936, 0.5433], ["O", 0.4612, 0.4375, 0.0399], ["O", 0.023, 0.3597, 0.2685], ["Hf", 0.6912, 0.5678, 0.4531], ["O", 0.136, 0.3661, 0.0499], ["Hf", 0.6715, 0.9279, 0.2546], ["O", 0.2327, 0.9324, 0.5141], ["O", 0.3622, 0.7526, 0.2037], ["O", 0.6752, 0.5394, 0.0582], ["O", 0.715, 0.1031, 0.5179], ["O", 0.2255, 0.5385, 0.2386], ["Hf", 0.3087, 0.349, 0.9536], ["Al", 0.9892, 0.7956, 0.9035], ["O", 0.0271, 0.5589, 0.4304], ["O", 0.2208, 0.2613, 0.3256], ["Hf", 0.2803, 0.6801, 0.8614], ["Hf", 0.1597, 0.4297, 0.3856], ["O", 0.1981, 0.6154, 0.7007], ["Hf", 0.642, 0.2382, 0.8838], ["Hf", 0.3825, 0.6178, 0.3164], ["O", 0.048, 0.7596, 0.2336], ["Hf", 0.8112, 0.3642, 0.6629], ["O", 0.4456, 0.6726, 0.9564], ["O", 0.6747, 0.4043, 0.812], ["Hf", 0.952, 0.0902, 0.9387], ["Hf", 0.0927, 0.2564, 0.666], ["O", 0.1036, 0.8973, 0.8009], ["O", 0.3908, 0.0632, 0.3644], ["O", 0.2379, 0.2889, 0.7912], ["O", 0.8474, 0.054, 0.2948], ["Hf", 0.9467, 0.7271, 0.3884], ["Hf", 0.992, 0.9343, 0.2115], ["O", 0.8059, 0.2103, 0.9739], ["O", 0.5054, 0.2606, 0.5885], ["Al", 0.8941, 0.4455, 0.2351], ["O", 0.1302, 0.4113, 0.5649], ["Hf", 0.785, 0.6703, 0.1269], ["Hf", 0.7745, 0.1727, 0.1546], ["O", 0.8856, 0.9619, 0.618], ["Al", 0.7308, 0.8955, 0.9653], ["Hf", 0.0372, 0.562, 0.6292], ["Hf", 0.4211, 0.9076, 0.4705], ["O", 0.7627, 0.2054, 0.7415], ["O", 0.9966, 0.9199, 0.0213], ["O", 0.1457, 0.0997, 0.9888], ["O", 0.6299, 0.7775, 0.1389], ["Hf", 0.5857, 0.4162, 0.1672], ["O", 0.8325, 0.7661, 0.9817], ["O", 0.5967, 0.2348, 0.0815], ["Hf", 0.3898, 0.189, 0.7098], ["O", 0.4144, 0.5274, 0.7734], ["O", 0.817, 0.9772, 0.854], ["O", 0.8276, 0.8187, 0.2497], ["O", 0.4982, 0.9806, 0.1523], ["Al", 0.211, 0.9841, 0.8972], ["O", 0.5584, 0.5524, 0.3021], ["O", 0.3709, 0.7286, 0.4608], ["O", 0.5022, 0.3085, 0.3022], ["O", 0.9321, 0.7222, 0.7649], ["O", 0.8234, 0.5483, 0.6112], ["O", 0.2598, 0.201, 0.5776], ["O", 0.9362, 0.5399, 0.1074], ["Hf", 0.77, 0.7212, 0.6834], ["O", 0.8191, 0.5771, 0.3022], ["O", 0.5765, 0.8686, 0.3911], ["O", 0.7078, 0.3825, 0.4884], ["O", 0.3245, 0.2198, 0.0978], ["O", 0.4586, 0.2806, 0.8608], ["O", 0.0162, 0.1458, 0.7845]]}, "structure_after_r2scan": {"lattice_angstrom": [[10.923, 0.145, -0.014], [0.145, 11.118, -0.336], [-0.014, -0.336, 10.83]], "sites_fractional": [["O", 0.6499, 0.8589, 0.6864], ["Hf", 0.5986, 0.2347, 0.4504], ["Hf", 0.3918, 0.6053, 0.6158], ["O", 0.5741, 0.0786, 0.7951], ["Hf", 0.8972, 0.0858, 0.4665], ["O", 0.0397, 0.7495, 0.5612], ["O", 0.1264, 0.0496, 0.2555], ["Hf", 0.0797, 0.9168, 0.6011], ["O", 0.1012, 0.6982, 0.9561], ["O", 0.958, 0.172, 0.1114], ["Hf", 0.1311, 0.2205, 0.1505], ["O", 0.3265, 0.5121, 0.4592], ["O", 0.5699, 0.8783, 0.928], ["O", 0.9745, 0.4139, 0.7342], ["Hf", 0.5584, 0.5364, 0.8994], ["Hf", 0.1117, 0.5719, 0.0913], ["O", 0.6627, 0.6513, 0.8264], ["O", 0.9104, 0.2573, 0.5466], ["Hf", 0.2199, 0.1062, 0.4175], ["O", 0.7657, 0.3516, 0.2133], ["O", 0.639, 0.1249, 0.2836], ["Hf", 0.7278, 0.0236, 0.6817], ["O", 0.3277, 0.0274, 0.8028], ["O", 0.7421, 0.9979, 0.0823], ["O", 0.4588, 0.9911, 0.6034], ["O", 0.3823, 0.7609, 0.732], ["O", 0.993, 0.9075, 0.408], ["O", 0.2997, 0.8591, 0.9644], ["O", 0.2482, 0.5299, 0.9647], ["O", 0.5763, 0.6099, 0.5795], ["Hf", 0.454, 0.8253, 0.0772], ["Hf", 0.4785, 0.9089, 0.7699], ["Hf", 0.4596, 0.1567, 0.1981], ["O", 0.7858, 0.7187, 0.4938], ["O", 0.0708, 0.1001, 0.5362], ["O", 0.4586, 0.4384, 0.046], ["O", 0.0237, 0.3706, 0.2683], ["Hf", 0.6966, 0.5584, 0.4515], ["O", 0.1393, 0.3725, 0.0589], ["Hf", 0.6793, 0.9346, 0.252], ["O", 0.2345, 0.9366, 0.494], ["O", 0.3805, 0.7823, 0.2415], ["O", 0.6713, 0.5371, 0.0664], ["O", 0.7155, 0.0951, 0.5081], ["O", 0.2279, 0.5487, 0.2424], ["Hf", 0.3046, 0.3533, 0.961], ["Al", 0.9833, 0.7964, 0.8985], ["O", 0.0305, 0.5654, 0.4366], ["O", 0.219, 0.2628, 0.3246], ["Hf", 0.278, 0.6772, 0.8715], ["Hf", 0.1632, 0.4356, 0.3861], ["O", 0.1998, 0.6145, 0.7037], ["Hf", 0.6375, 0.2354, 0.8768], ["Hf", 0.3806, 0.6247, 0.321], ["O", 0.0501, 0.7358, 0.2189], ["Hf", 0.8096, 0.3633, 0.6688], ["O", 0.4401, 0.6692, 0.9774], ["O", 0.6734, 0.4012, 0.8178], ["Hf", 0.9541, 0.0865, 0.9299], ["Hf", 0.0925, 0.2623, 0.668], ["O", 0.0964, 0.9022, 0.7984], ["O", 0.3955, 0.0734, 0.3598], ["O", 0.2333, 0.285, 0.7975], ["O", 0.8587, 0.0512, 0.283], ["Hf", 0.9445, 0.7256, 0.3938], ["Hf", 0.0022, 0.9189, 0.2103], ["O", 0.7967, 0.1943, 0.9641], ["O", 0.5041, 0.2442, 0.597], ["Al", 0.8932, 0.4457, 0.2202], ["O", 0.1275, 0.4093, 0.5619], ["Hf", 0.7844, 0.6718, 0.1215], ["Hf", 0.7745, 0.171, 0.1485], ["O", 0.8946, 0.9741, 0.611], ["Al", 0.7284, 0.8954, 0.9561], ["Hf", 0.0356, 0.5685, 0.6347], ["Hf", 0.4225, 0.9055, 0.4445], ["O", 0.754, 0.2012, 0.729], ["O", 0.995, 0.9208, 0.0226], ["O", 0.142, 0.0977, 0.9865], ["O", 0.6302, 0.7796, 0.1405], ["Hf", 0.5856, 0.4146, 0.1712], ["O", 0.831, 0.7673, 0.979], ["O", 0.594, 0.2355, 0.0792], ["Hf", 0.3854, 0.1771, 0.7129], ["O", 0.4165, 0.5284, 0.7777], ["O", 0.82, 0.9655, 0.8448], ["O", 0.8333, 0.8166, 0.2497], ["O", 0.5027, 0.9871, 0.1517], ["Al", 0.2118, 0.9774, 0.8988], ["O", 0.555, 0.5526, 0.31], ["O", 0.3851, 0.731, 0.4761], ["O", 0.5024, 0.3119, 0.306], ["O", 0.9284, 0.7055, 0.7624], ["O", 0.8214, 0.5381, 0.609], ["O", 0.2609, 0.1991, 0.5791], ["O", 0.9317, 0.5348, 0.0941], ["Hf", 0.7571, 0.7043, 0.6908], ["O", 0.8205, 0.5779, 0.2974], ["O", 0.5924, 0.8801, 0.392], ["O", 0.6972, 0.3781, 0.4932], ["O", 0.3235, 0.2194, 0.0928], ["O", 0.4547, 0.2787, 0.8601], ["O", 0.01, 0.1569, 0.7817]]}, "run_times": ["r²SCAN and HSE06 on the channel in our DFT code, 2 runs (3 to 12 atoms): 22 to 28 s each on 16 vCPUs (AMD EPYC, Intel Xeon).", "melt, quench and vibrations of the glass with PET-MAD, 6 runs (103 atoms): 2,058 to 2,235 s each on 4 vCPUs (AMD EPYC).", "r²SCAN relaxation of the glass in our DFT code, 6 runs (103 atoms): 117 to 565 s each on 16 vCPUs (AMD EPYC, Intel Xeon).", "levels of the glass in our DFT code, once with HSE06 and twice with dielectric-dependent PBE0, 6 runs (103 atoms): 446 to 1,844 s each on 16 vCPUs (AMD EPYC, Intel Xeon).", "melt and quench of the film with PET-MAD, 16 runs (124 atoms): 1,739 to 2,379 s each on 4 vCPUs (AMD EPYC).", "relaxation of the sheet on the film with PET-MAD and D3, 16 runs (160 atoms): 308 to 636 s each on 4 vCPUs (AMD EPYC, Intel Xeon).", "r²SCAN+rVV10 relaxation of the stack in our DFT code, 16 runs (160 atoms): 86 to 168 s each on 16 vCPUs (AMD EPYC, Intel Xeon)."]}